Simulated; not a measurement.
{"formula": "Lu2Si2O7", "space_group": "P4_32_12", "property": "Raman spectrum", "method": {"name": "harmonic modes at Γ, from force constants, Born charges and Raman tensors by perturbation theory in r²SCAN, with Placzek's formula for a powder's areas at 532 nm and 300 K, off resonance", "program": "The DFT code, with our own scripts for the modes, their symmetries and their areas", "known_error": "In our tests on 40 insulators, half of 110 measured Raman lines were met within 1.4%, and nine in ten within 7%; the line of largest area was the one that is measured strongest in 8 of 10 crystals (whose spectra we took from memory), and no efficiency was set against a measured one."}, "notes": ["Strongest means of largest area. Widths aren't calculated, and a narrow line may stand taller.", "Only a few kinds of bond are examined in naming a mode's motion, so it may also stretch others.", "Stability away from Γ wasn't calculated.", "The remaining notes are on the crystal's structure and ground state.", "A real form can lie above another if it is made at high pressure or temperature. DFT can also misrank two forms, as r²SCAN puts rutile above anatase, and hcp Co above bcc.", "The gap in r²SCAN is typically 20 to 30% too narrow, by our tests."], "caution": "Some of these results are doubtful; see the notes after them.", "structure": {"cell": {"a": 6.556, "c": 11.953}, "sites": [["Lu", "8b", 0.1247, 0.3523, 0.3841], ["Si", "8b", 0.0987, 0.1528, 0.8721], ["O", "4a", 0.185, 0.185, 0], ["O", "8b", 0.0286, 0.0684, 0.6248], ["O", "8b", 0.0535, 0.6649, 0.3238], ["O", "8b", 0.1385, 0.3058, 0.2017]], "relaxed_in": "r²SCAN", "starting_structure": "a measured one from the Crystallography Open Database"}, "values": {"lines_allowed_by_symmetry": 81, "strongest_line_cm-1": 991, "strongest_line_percent_of_area": 10, "strongest_line_efficiency_1e-9_per_cm_per_sr": 12, "total_efficiency_1e-9_per_cm_per_sr": 120, "lines": [{"frequency_cm-1": 66, "symmetry": "B1", "area_percent_of_strongest": 2, "kinetic_energy_and_motion": "Lu 78%, O 15%"}, {"frequency_cm-1": 75, "symmetry": "B2", "area_percent_of_strongest": 3, "kinetic_energy_and_motion": "Lu 80%"}, {"frequency_cm-1": 76, "symmetry": "A1", "area_percent_of_strongest": 2, "kinetic_energy_and_motion": "Lu 78%"}, {"frequency_cm-1": 88, "symmetry": "E", "area_percent_of_strongest": 7, "kinetic_energy_and_motion": "Lu 88%"}, {"frequency_cm-1": 100, "symmetry": "B1", "area_percent_of_strongest": "<1", "kinetic_energy_and_motion": "Lu 93%"}, {"frequency_cm-1": 101, "symmetry": "A1", "area_percent_of_strongest": 9, "kinetic_energy_and_motion": "Lu 95%"}, {"frequency_cm-1": 110, "symmetry": "E", "area_percent_of_strongest": 32, "kinetic_energy_and_motion": "Lu 85%"}, {"frequency_cm-1": 113, "symmetry": "E", "area_percent_of_strongest": 7, "kinetic_energy_and_motion": "Lu 88%"}, {"frequency_cm-1": 124, "symmetry": "A1", "area_percent_of_strongest": 11, "kinetic_energy_and_motion": "Lu 93%"}, {"frequency_cm-1": 126, "symmetry": "E", "area_percent_of_strongest": "<1", "kinetic_energy_and_motion": "Lu 84%"}, {"frequency_cm-1": 133, "symmetry": "B2", "area_percent_of_strongest": 6, "kinetic_energy_and_motion": "Lu 82%"}, {"frequency_cm-1": 140, "symmetry": "B1", "area_percent_of_strongest": "<1", "kinetic_energy_and_motion": "Lu 71%, O 20%"}, {"frequency_cm-1": 151, "symmetry": "E", "area_percent_of_strongest": 1, "kinetic_energy_and_motion": "Lu 84%"}, {"frequency_cm-1": 165, "symmetry": "B2", "area_percent_of_strongest": "<1", "kinetic_energy_and_motion": "Lu 86%"}, {"frequency_cm-1": 190, "symmetry": "B1", "area_percent_of_strongest": "<1", "kinetic_energy_and_motion": "O 61%, Lu 33%"}, {"frequency_cm-1": 190, "symmetry": "E", "area_percent_of_strongest": 8, "kinetic_energy_and_motion": "O 71%, Si 19%"}, {"frequency_cm-1": 193, "symmetry": "E", "area_percent_of_strongest": 6, "kinetic_energy_and_motion": "O 74%, Lu 15%"}, {"frequency_cm-1": 193, "symmetry": "B1", "area_percent_of_strongest": "<1", "kinetic_energy_and_motion": "O 69%, Si 27%; shifts Si₂O₇ groups"}, {"frequency_cm-1": 203, "symmetry": "E", "area_percent_of_strongest": "<1", "kinetic_energy_and_motion": "O 80%"}, {"frequency_cm-1": 215, "symmetry": "B2", "area_percent_of_strongest": 12, "kinetic_energy_and_motion": "O 89%; bends Si₂O₇ groups"}, {"frequency_cm-1": 215, "symmetry": "A1", "area_percent_of_strongest": 2, "kinetic_energy_and_motion": "O 92%; bends Si₂O₇ groups"}, {"frequency_cm-1": 234, "symmetry": "E", "area_percent_of_strongest": "<1", "kinetic_energy_and_motion": "O 64%, Si 18%, Lu 18%"}, {"frequency_cm-1": 234, "symmetry": "B2", "area_percent_of_strongest": 3, "kinetic_energy_and_motion": "O 76%, Lu 16%; bends Si₂O₇ groups"}, {"frequency_cm-1": 239, "symmetry": "A1", "area_percent_of_strongest": 22, "kinetic_energy_and_motion": "O 71%, Si 15%"}, {"frequency_cm-1": 243, "symmetry": "E", "area_percent_of_strongest": "<1", "kinetic_energy_and_motion": "O 84%"}, {"frequency_cm-1": 244, "symmetry": "B1", "area_percent_of_strongest": 5, "kinetic_energy_and_motion": "O 94%"}, {"frequency_cm-1": 260, "symmetry": "B2", "area_percent_of_strongest": 4, "kinetic_energy_and_motion": "O 68%, Lu 18%; stretches Lu–O"}, {"frequency_cm-1": 270, "symmetry": "B1", "area_percent_of_strongest": "<1", "kinetic_energy_and_motion": "O 70%, Si 20%; turns Si₂O₇ groups"}, {"frequency_cm-1": 271, "symmetry": "E", "area_percent_of_strongest": "<1", "kinetic_energy_and_motion": "O 81%; bends Si₂O₇ groups"}, {"frequency_cm-1": 283, "symmetry": "A1", "area_percent_of_strongest": 20, "kinetic_energy_and_motion": "O 89%; bends Si₂O₇ groups"}, {"frequency_cm-1": 286, "symmetry": "E", "area_percent_of_strongest": 39, "kinetic_energy_and_motion": "O 79%, Si 15%; stretches Lu–O"}, {"frequency_cm-1": 300, "symmetry": "A1", "area_percent_of_strongest": 23, "kinetic_energy_and_motion": "O 68%, Si 24%; stretches Lu–O"}, {"frequency_cm-1": 301, "symmetry": "B1", "area_percent_of_strongest": 17, "kinetic_energy_and_motion": "O 83%; bends Si₂O₇ groups"}, {"frequency_cm-1": 302, "symmetry": "E", "area_percent_of_strongest": 6, "kinetic_energy_and_motion": "O 83%; bends Si₂O₇ groups"}, {"frequency_cm-1": 313, "symmetry": "B2", "area_percent_of_strongest": 93, "kinetic_energy_and_motion": "O 71%, Si 17%; bends Si₂O₇ groups"}, {"frequency_cm-1": 322, "symmetry": "E", "area_percent_of_strongest": 7, "kinetic_energy_and_motion": "O 86%; bends Si₂O₇ groups"}, {"frequency_cm-1": 331, "symmetry": "E", "area_percent_of_strongest": 16, "kinetic_energy_and_motion": "O 76%, Si 15%; stretches Lu–O"}, {"frequency_cm-1": 357, "symmetry": "B1", "area_percent_of_strongest": "<1", "kinetic_energy_and_motion": "O 76%, Si 21%; stretches Lu–O"}, {"frequency_cm-1": 367, "symmetry": "A1", "area_percent_of_strongest": 12, "kinetic_energy_and_motion": "O 94%; bends Si₂O₇ groups"}, {"frequency_cm-1": 370, "symmetry": "B2", "area_percent_of_strongest": 2, "kinetic_energy_and_motion": "O 91%; bends Si₂O₇ groups"}, {"frequency_cm-1": 372, "symmetry": "E", "area_percent_of_strongest": 28, "kinetic_energy_and_motion": "O 84%; bends Si₂O₇ groups"}, {"frequency_cm-1": 407, "symmetry": "B1", "area_percent_of_strongest": 24, "kinetic_energy_and_motion": "O 70%, Si 29%; bends Si₂O₇ groups"}, {"frequency_cm-1": 407, "symmetry": "E", "area_percent_of_strongest": 7, "kinetic_energy_and_motion": "O 76%, Si 23%; bends Si₂O₇ groups"}, {"frequency_cm-1": 414, "symmetry": "A1", "area_percent_of_strongest": 4, "kinetic_energy_and_motion": "O 73%, Si 26%; bends Si₂O₇ groups"}, {"frequency_cm-1": 422, "symmetry": "B1", "area_percent_of_strongest": 22, "kinetic_energy_and_motion": "O 78%, Si 22%; bends Si₂O₇ groups"}, {"frequency_cm-1": 438, "symmetry": "B2", "area_percent_of_strongest": "<1", "kinetic_energy_and_motion": "O 89%; bends Si₂O₇ groups"}, {"frequency_cm-1": 446, "symmetry": "E", "area_percent_of_strongest": "<1", "kinetic_energy_and_motion": "O 73%, Si 25%; bends Si₂O₇ groups"}, {"frequency_cm-1": 461, "symmetry": "A1", "area_percent_of_strongest": 57, "kinetic_energy_and_motion": "O 90%; bends Si₂O₇ groups"}, {"frequency_cm-1": 481, "symmetry": "E", "area_percent_of_strongest": 14, "kinetic_energy_and_motion": "O 86%; bends Si₂O₇ groups"}, {"frequency_cm-1": 488, "symmetry": "B2", "area_percent_of_strongest": "<1", "kinetic_energy_and_motion": "O 73%, Si 26%; bends Si₂O₇ groups"}, {"frequency_cm-1": 489, "symmetry": "E", "area_percent_of_strongest": "<1", "kinetic_energy_and_motion": "O 84%; bends Si₂O₇ groups"}, {"frequency_cm-1": 514, "symmetry": "E", "area_percent_of_strongest": 2, "kinetic_energy_and_motion": "O 74%, Si 24%; bends Si₂O₇ groups"}, {"frequency_cm-1": 518, "symmetry": "A1", "area_percent_of_strongest": 31, "kinetic_energy_and_motion": "O 89%; bends Si₂O₇ groups"}, {"frequency_cm-1": 529, "symmetry": "B1", "area_percent_of_strongest": 19, "kinetic_energy_and_motion": "O 90%; bends Si₂O₇ groups"}, {"frequency_cm-1": 532, "symmetry": "A1", "area_percent_of_strongest": 3, "kinetic_energy_and_motion": "O 63%, Si 36%; bends Si₂O₇ groups"}, {"frequency_cm-1": 535, "symmetry": "E", "area_percent_of_strongest": "<1", "kinetic_energy_and_motion": "O 82%, Si 17%; bends Si₂O₇ groups"}, {"frequency_cm-1": 546, "symmetry": "E", "area_percent_of_strongest": 2, "kinetic_energy_and_motion": "O 75%, Si 24%; bends Si₂O₇ groups"}, {"frequency_cm-1": 549, "symmetry": "B2", "area_percent_of_strongest": 4, "kinetic_energy_and_motion": "O 71%, Si 28%; bends Si₂O₇ groups"}, {"frequency_cm-1": 558, "symmetry": "B2", "area_percent_of_strongest": "<1", "kinetic_energy_and_motion": "O 92%; bends Si₂O₇ groups"}, {"frequency_cm-1": 567, "symmetry": "B1", "area_percent_of_strongest": 6, "kinetic_energy_and_motion": "O 69%, Si 30%; bends Si₂O₇ groups"}, {"frequency_cm-1": 586, "symmetry": "E", "area_percent_of_strongest": 5, "kinetic_energy_and_motion": "O 73%, Si 26%; bends Si₂O₇ groups"}, {"frequency_cm-1": 689, "symmetry": "E", "area_percent_of_strongest": "<1", "kinetic_energy_and_motion": "O 53%, Si 46%; stretches Si–O symmetrically"}, {"frequency_cm-1": 703, "symmetry": "A1", "area_percent_of_strongest": 62, "kinetic_energy_and_motion": "O 50%, Si 50%; stretches Si–O symmetrically"}, {"frequency_cm-1": 720, "symmetry": "B2", "area_percent_of_strongest": 2, "kinetic_energy_and_motion": "Si 51%, O 48%; stretches Si–O symmetrically"}, {"frequency_cm-1": 819, "symmetry": "B1", "area_percent_of_strongest": 2, "kinetic_energy_and_motion": "O 69%, Si 30%; stretches Si–O antisymmetrically"}, {"frequency_cm-1": 825, "symmetry": "A1", "area_percent_of_strongest": 2, "kinetic_energy_and_motion": "O 60%, Si 40%; stretches Si–O antisymmetrically"}, {"frequency_cm-1": 828, "symmetry": "E", "area_percent_of_strongest": "<1", "kinetic_energy_and_motion": "O 65%, Si 35%; stretches Si–O antisymmetrically"}, {"frequency_cm-1": 852, "symmetry": "B2", "area_percent_of_strongest": 6, "kinetic_energy_and_motion": "O 62%, Si 38%; stretches Si–O antisymmetrically"}, {"frequency_cm-1": 857, "symmetry": "E", "area_percent_of_strongest": "<1", "kinetic_energy_and_motion": "O 61%, Si 39%; stretches Si–O antisymmetrically"}, {"frequency_cm-1": 876, "symmetry": "B1", "area_percent_of_strongest": 5, "kinetic_energy_and_motion": "O 81%, Si 19%; stretches Si–O"}, {"frequency_cm-1": 891, "symmetry": "E", "area_percent_of_strongest": "<1", "kinetic_energy_and_motion": "O 86%; stretches Si–O"}, {"frequency_cm-1": 929, "symmetry": "A1", "area_percent_of_strongest": 82, "kinetic_energy_and_motion": "O 73%, Si 27%; stretches Si–O"}, {"frequency_cm-1": 932, "symmetry": "E", "area_percent_of_strongest": "<1", "kinetic_energy_and_motion": "O 76%, Si 24%; stretches Si–O"}, {"frequency_cm-1": 935, "symmetry": "B2", "area_percent_of_strongest": "<1", "kinetic_energy_and_motion": "O 75%, Si 25%; stretches Si–O"}, {"frequency_cm-1": 975, "symmetry": "E", "area_percent_of_strongest": 2, "kinetic_energy_and_motion": "O 61%, Si 39%; stretches Si–O antisymmetrically"}, {"frequency_cm-1": 984, "symmetry": "B2", "area_percent_of_strongest": 3, "kinetic_energy_and_motion": "O 60%, Si 40%; stretches Si–O antisymmetrically"}, {"frequency_cm-1": 991, "symmetry": "A1", "area_percent_of_strongest": 100, "kinetic_energy_and_motion": "O 66%, Si 34%; stretches Si–O"}, {"frequency_cm-1": 995, "symmetry": "B1", "area_percent_of_strongest": 67, "kinetic_energy_and_motion": "O 65%, Si 35%; stretches Si–O antisymmetrically"}, {"frequency_cm-1": 1010, "symmetry": "E", "area_percent_of_strongest": "<1", "kinetic_energy_and_motion": "O 66%, Si 34%; stretches Si–O antisymmetrically"}, {"frequency_cm-1": 1026, "symmetry": "B1", "area_percent_of_strongest": 8, "kinetic_energy_and_motion": "O 83%, Si 17%; stretches Si–O antisymmetrically"}, {"frequency_cm-1": 1056, "symmetry": "E", "area_percent_of_strongest": 4, "kinetic_energy_and_motion": "O 76%, Si 23%; stretches Si–O antisymmetrically"}], "optical_modes_by_where_symmetry_allows_them": {"Raman": "16A1 + 17B1 + 16B2", "infrared": "16A2", "Raman and infrared": "32E"}, "mean_electronic_permittivity": 3.29}, "ground_state": {"method": "r²SCAN", "program": "dft", "energy_above_hull_meV_per_atom": 9, "magnetic_order": "none"}, "notes_on_the_results": {"notes": ["The line at 313 cm⁻¹ is 93% as strong as the strongest, so a small error could make them change places.", "In the vibration at 991 cm⁻¹, with the largest move of an atom taken as 0.1 Å, the first-order changes of length include −0.05 to +0.15 Å for Si–O (1.62 to 1.66 Å long, and changing most at 1.62) and −0.09 to +0.01 Å for Lu–O (2.16 to 2.49 Å long, and changing most at 2.16).", "For the three strongest lines, the sites with at least 15% of the kinetic energy are: O2 (55%) and Si (34%) in the A1 line at 991 cm⁻¹; O2 (36%), O3 (31%) and Si (17%) in the B2 line at 313 cm⁻¹; O4 (61%) and Si (27%) in the A1 line at 929 cm⁻¹. An element's sites are numbered in the structure's order.", "Polar modes are given at their transverse frequencies, with only the Raman area that is scattered within about 15 cm⁻¹ of those. Their longitudinal and oblique waves scatter at other frequencies, up to 1084 cm⁻¹, and are left out of the lines, the total and the shares.", "The remaining notes are on the crystal's structure and ground state.", "The crystal lies 9 meV per atom above another structure of this formula, a measured one (COD 8100597) in space group C2/m."]}, "run_times": {"this_property": ["r²SCAN DFPT Γ-point phonons, permittivity and Born charges with their ground state (44 atoms, 16 k-points, further k-points of its own for the field's response): 2.8 min on 16 vCPUs (AMD EPYC).", "r²SCAN DFPT Raman tensors and χ⁽²⁾ with their ground state (44 atoms, 18 k-points, further k-points of its own for the field's response): 1.9 min on 16 vCPUs (AMD EPYC).", "Together these used 75 vCPU-minutes."]}}